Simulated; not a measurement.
{"molecule": "Ru(CO)4", "what": "The cross section and rate for the ionisation of tetracarbonylruthenium by electrons, with its polarisability, in the gas", "formula": "C4O4Ru", "ligands": {"CO": "carbonyl"}, "about": "Each species is calculated as one molecule in vacuum, in its lowest form found. Molecules are chosen to fill series, and some have never been made.", "series": ["The ions of M(CO)4, in the gas", "The ions of Ru(CO)3L (L neutral), in the gas", "The ions of RuHₙ(CO)4, in the gas", "The ions of RuFₙ(CO)4, in the gas", "The ions of RuClₙ(CO)4, in the gas", "The ions of RuBrₙ(CO)4, in the gas", "The ions of RuIₙ(CO)4, in the gas", "The ions of Ru(CO)ₙ, in the gas", "The ions of Ru(CO)₄₋ₙ(PF3)ₙ, in the gas"], "method": {"structure": "The lowest form found of the neutral, a singlet, from starts that the learned potential OrbMol-v2 proposed. It was relaxed in ωB97X-D3(BJ), in PySCF.", "cross_section": "The binary-encounter-Bethe (BEB) model of Kim and Rudd (Phys. Rev. A 50, 3954), a formula with no fitted constant, on the binding and kinetic energies of Hartree–Fock orbitals from PySCF 2.15.1. Those are in def2-TZVP. The level with the largest share (99%) of the orbital that ωB97X-D3(BJ)'s ion lacks is moved to ωB97M-V's vertical ionisation energy, as is any that lies above that, and the others keep Hartree–Fock's energies, which are often too deep. The rates depend strongly on those levels, so they're rougher than the peak. It's the total over all the ions that a collision gives, but leaves out excitation followed by autoionisation. Orbitals of like energies are listed together. Atoms beyond Ne have that basis uncontracted, and SBKJC core potentials, after Huo and Kim (Chem. Phys. Lett. 319, 576). Ionisation from those cores is left out.", "on_G₀W₀'s_levels": "The same sum, on ωB97X-D3(BJ)'s orbitals in that basis, with their binding energies from PySCF's G₀W₀ (density-fitted, by analytic continuation), and with no level moved. Each estimates a band of the photoelectron spectrum, without spin–orbit coupling, though beyond about 20 eV a real band often breaks up into satellites. Levels that DFT puts deeper than 40 eV only keep DFT's energies, and are marked so. A level's make-up is Löwdin's, in the free atoms' orbitals.", "dipole_and_polarisability": "ωB97M-V without its VV10 term, in PySCF, with all electrons in x2c-TZVPPall and diffuse functions. The polarisability is the electronic part alone, from the dipole in small static fields."}, "checks_against_measurements": ["On 1 measured peak cross section of a transition metal's compound, BEB on Hartree–Fock's levels is off by 0.30 Å² (2.0%), but that is too few to judge. BEB on G₀W₀'s levels is off by 9.7%.", "The rates, and the cross sections away from the peak, aren't checked.", "On 23 measured first photoelectron bands of transition metals' compounds (mostly closed shells), G₀W₀ is off by a mean of 0.25 eV (2.6%) and at most 0.7 eV, which passes the limit of 5% that was set beforehand. Their deeper levels aren't checked.", "On 16 measured polarisabilities (of hydrides, halides, three metallocenes and OsO4), ωB97M-V is off by a mean of 0.31 Å³ (3.6%), which passes the limit of 6% that was set beforehand, as do its trends. It had no case like this one, so this counts as unchecked."], "vertical_ionisation_energy_eV": {"ωB97M-V": 8.12, "PBE0-D3(BJ)": 8.32, "r²SCAN-D4": 8.47, "B2GP-PLYP-D3(BJ)": 8.61, "CCSD(T)": 8.35}, "Hartree–Fock_orbitals_[binding_eV,kinetic_eV,electrons]": [[9.1, 55.2, 2], [9.3, 56.8, 2, "moved to the ionisation energy"], [10.5, 60.3, 2], [11.3, 59.5, 2], [16.5, 53.6, 4], [17.4, 52.6, 8], [18.0, 52.4, 8], [18.3, 49.9, 2], [19.3, 51.3, 2], [21.9, 69.2, 4], [22.3, 71.3, 2], [22.8, 63.9, 2], [41.3, 77.8, 8], [59.9, 59.3, 6], [87.2, 37.0, 2], [309.9, 436.2, 8], [562.3, 794.4, 8]], "BEB_cross_section_Å²": {"10 eV": 0.377, "12 eV": 1.06, "15 eV": 2.16, "20 eV": 4.28, "30 eV": 8.96, "50 eV": 13.5, "70 eV": 15.0, "100 eV": 15.4, "200 eV": 13.2, "500 eV": 8.23, "1000 eV": 5.12}, "its_peak": {"eV": 92, "Å²": 15.4}, "BEB_rate_coefficient_for_Maxwellian_electrons_m³_per_s": {"kT = 2 eV": {"value": 5.2e-16, "with_the_methods'_highest_and_lowest_ionisation_energies": [4.4e-16, 5.2e-16]}, "kT = 3 eV": {"value": 3.3e-15, "with_the_methods'_highest_and_lowest_ionisation_energies": [2.9e-15, 3.3e-15]}, "kT = 5 eV": {"value": 1.8e-14, "with_the_methods'_highest_and_lowest_ionisation_energies": [1.7e-14, 1.8e-14]}, "kT = 10 eV": {"value": 9.3e-14, "with_the_methods'_highest_and_lowest_ionisation_energies": [9e-14, 9.3e-14]}}, "on_G₀W₀'s_levels": {"G₀W₀_levels_[binding_eV,kinetic_eV,electrons,make-up]": [[8.1, 57.4, 2, "75% Ru 4d"], [8.3, 56.6, 2, "61% Ru 4d"], [9.2, 60.9, 2, "78% Ru 4d"], [10.1, 60.9, 2, "71% Ru 4d, 24% O 2p"], [14.5, 54.9, 4, "34% C 2s, 29% O 2p"], [15.7, 53.7, 8, "64% O 2p, 30% C 2p"], [16.2, 55.2, 4, "51% O 2p, 24% C 2p"], [16.6, 53.1, 8, "55% O 2p, 29% C 2p"], [18.8, 68.3, 4, "47% O 2p, 22% C 2s"], [19.4, 71.6, 2, "57% O 2p, 21% O 2s"], [19.6, 60.8, 2, "33% O 2p, 28% C 2s"], [34.6, 78.7, 4, "57% O 2s"], [35.4, 79.2, 4, "57% O 2s"], [53.0, 59.9, 4, "98% Ru 4p", "DFT's"], [53.6, 59.6, 2, "97% Ru 4p", "DFT's"], [76.6, 37.4, 2, "93% Ru 4s", "DFT's"], [283.3, 435.4, 8, "99% C 1s", "DFT's"], [525.5, 793.7, 8, "100% O 1s", "DFT's"]], "BEB_cross_section_Å²": {"10 eV": 0.602, "12 eV": 1.54, "15 eV": 2.82, "20 eV": 5.99, "30 eV": 11.5, "50 eV": 16.4, "70 eV": 17.9, "100 eV": 18.1, "200 eV": 15.2, "500 eV": 9.42, "1000 eV": 5.83}, "its_peak": {"eV": 87, "Å²": 18.2}, "BEB_rate_coefficient_for_Maxwellian_electrons_m³_per_s": {"kT = 2 eV": 7.5e-16, "kT = 3 eV": 4.6e-15, "kT = 5 eV": 2.5e-14, "kT = 10 eV": 1.2e-13}, "agreement": "Its first level, at 8.10 eV, is within 1% of ωB97M-V's vertical ionisation energy without its spin–orbit shift. Its peak is 18% above that on Hartree–Fock's levels, and its rate at kT = 3 eV is 40% above theirs."}, "in_ωB97M-V": {"dipole_moment_D": 1.24, "mean_polarisability_Å³": 15.3}, "atoms_in_ωB97X-D3(BJ)_Å": "Ru 0.000 0.000 0.000; C -0.962 0.852 1.465; O -1.546 1.317 2.318; C 1.497 -0.334 1.141; O 2.456 -0.362 1.758; C -0.618 1.335 -1.221; O -0.821 2.226 -1.904; C 0.849 -0.983 -1.453; O 1.316 -1.584 -2.293", "run_times": ["ωB97X-D3(BJ) relaxations of a neutral species, with its vibrations, and its single points in four functionals and with spin–orbit coupling, and its ions at that structure, its Hartree–Fock orbitals and its dipole in small fields, in PySCF (9 atoms): 1,235 s on 8 vCPUs (AMD EPYC).", "ωB97X-D3(BJ) single points of a neutral and its cation, with the neutral's Hartree–Fock orbitals and G0W0 levels, in PySCF (9 atoms): 111 s on 8 vCPUs (Intel Xeon)."]}